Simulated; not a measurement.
{"formula": "BaAu3Sn4", "space_group": "P4/mmm", "property": "orbital make-up of the electronic states", "method": {"name": "r²SCAN, with Löwdin's projections of the states", "program": "our DFT code", "known_error": "In our tests on 61 crystals, our DFT code and VASP agreed within 0.05 eV on a centre and 1 point on a share nine times in ten, but another choice of orbitals often changes a share by 10 to 60% of itself, and typically moves a centre by 0.1 eV, or by 0.3 for an early metal's d and 0.7 for a metal's p."}, "notes": ["Our DFT code projects the states on free atoms' orbitals, made orthogonal by Löwdin's method, and our own script averages over energy, so counts and shares are approximate.", "A shell's centre is the mean energy of the middle 80% of its filled states, over all its element's atoms, and its marks are the means around their 10% and 90% points. Its count includes its share of the bonds, so a formally empty shell has one too.", "Energies are from the Fermi level, and states are counted down to −12 eV, or −17 for Ba 5p, Sn 5s and Sn 5p. A shell may have gaps between its marks, so its centre is a mean and needn't be a level. Weight in a distant band can pull a mark far out, and the centre too.", "Densities of states are of both spins, and are converged to about 5%, except beside narrow peaks and in dips. Those at the Fermi level are averaged over about 0.1 eV, so beside a steep edge they take in its tail.", "The rest of the states lies in shells that aren't named, such as most elements' outer s, or in no orbital, as between the atoms. Most metals' empty p shells aren't projected on, so their neighbours' counts and shares take in part of that weight.", "The empty d shell of Ba is projected on for the shares, and not for the counts.", "The d shell of Ba is wide enough to take in part of the neighbours' states, so its weight at the Fermi level can be too high.", "These states are calculated without spin–orbit coupling, which would split Au 5d, Ba 5p and Sn 5p."], "values": {"filled_shells": {"Ba 5p": {"electrons_per_atom": 6.0, "centre_eV": -13.94, "lower_mark_eV": -14.1, "upper_mark_eV": -13.6}, "Au 5d": {"electrons_per_atom": 9.6, "centre_eV": -5.0, "lower_mark_eV": -6.1, "upper_mark_eV": -3.4}, "Sn 5s": {"electrons_per_atom": 1.7, "centre_eV": -7.16, "lower_mark_eV": -10.0, "upper_mark_eV": -1.9}, "Sn 5p": {"electrons_per_atom": 2.7, "centre_eV": -3.4, "lower_mark_eV": -7.6, "upper_mark_eV": -0.6}}, "states_at_the_fermi_level_per_eV_per_atom": 0.37, "mean_states_per_eV_per_atom_in_ranges_from_the_fermi_level": {"−1.5 to 0 eV": 0.42, "−0.3 to 0 eV": 0.39, "0 to 0.3 eV": 0.34, "0 to 1.5 eV": 0.34}, "shares_at_the_fermi_level_percent": {"Sn 5p": 55, "Ba 5d": 12, "Au 5d": 10, "Sn 5s": 10, "the rest": 13}, "states_at_the_fermi_level_per_eV_per_atom_of_its_element": {"Ba 5d": 0.35, "Au 5d": 0.1, "Sn 5s": 0.073, "Sn 5p": 0.4}}, "structure": {"cell": {"a": 4.839, "c": 8.812}, "sites": [["Ba", "1a", 0, 0, 0], ["Au", "1b", 0, 0, 0.5], ["Au", "2h", 0.5, 0.5, 0.1559], ["Sn", "4i", 0, 0.5, 0.3205]], "relaxed_in": "r²SCAN", "starting_structure": "a calculated one from the Alexandria database"}, "ground_state": {"method": "r²SCAN", "program": "our DFT code", "energy_above_hull_meV_per_atom": 37, "magnetic_order": "none"}, "notes_on_the_results": {"notes": ["Within 1.5 eV of the Fermi level the density of states, per eV and atom and averaged over about 0.1 eV, is highest (0.58) at −0.60 eV. Within 1.5 eV of the Fermi level it is lowest (0.18) at +0.40 eV."]}, "run_times": {"this_property": ["Our DFT code, r²SCAN single point with density of states, 2 runs (8 atoms, 256 k-points, 1,568-point k-mesh for the density of states): 17 s each on 16 vCPUs (AMD EPYC).", "Of these, the runs added for the analysis of the shells (methods run: r²SCAN) used 4.5 vCPU-minutes.", "Of these, the runs added for the analysis of the Fermi level (methods run: r²SCAN) used 4.5 vCPU-minutes.", "A calculation may also rest on runs that weren't added for it."]}}